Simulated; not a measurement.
{"formula": "NbV2Pt", "space_group": "P4_2/mmc", "property": "altermagnetism and spin splitting", "method": {"name": "r²SCAN", "program": "dft", "known_error": "Its classing of a given order agreed with a second analysis for all 137 antiferromagnets in our tests, so it is as sure as the calculated order and structure."}, "notes": ["The values leave out spin–orbit coupling.", "The remaining notes are on the crystal's structure and ground state.", "r²SCAN can give a metal moments that are too large, or that the real one lacks, and can choose the wrong order."], "structure": {"cell": {"a": 4.929, "c": 5.013}, "sites": [["Nb", "2e", 0, 0, 0.25], ["V", "4k", 0.251, 0.5, 0.5], ["Pt", "2c", 0, 0.5, 0]], "relaxed_in": "r²SCAN", "starting_structure": "a calculated one from the Open Quantum Materials Database"}, "values": {"is_altermagnet": false, "largest_spin_moment_within_a_sphere_μB": 1.13, "best_other_order_less_best_altermagnet_meV_per_magnetic_atom": -61}, "ground_state": {"method": "r²SCAN", "program": "dft", "energy_above_hull_meV_per_atom": 45, "magnetic_order": "antiferromagnetic"}, "notes_on_the_results": {"notes": ["In the calculated order, spins are opposed in all of the V–V pairs at 2.45 Å and in all at 2.47 Å. The real crystal's pattern can be another.", "It isn't an altermagnet, since an inversion takes one spin's atoms to the other's, which makes the two spins' bands the same at every k-point. Of the orders that were searched, the best altermagnet lies 61 meV per V higher. That compares the best order of each sort on the structure and k-points of the search's rougher runs, and so leaves out what each gains by relaxing."]}}